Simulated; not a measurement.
{"formula": "Sc4CS", "space_group": "C2/m", "property": "relaxed structure and formation energy", "method": {"name": "r²SCAN", "program": "dft", "known_error": "On alloys and other crystals with few anions or none in our tests, it missed measured formation enthalpies by 0.05 eV per atom and volumes by 1.5% on average. Its competing phases and elements may have used any of our builds. Put on one zero, their energies agreed within 0.13 meV per atom in nine of ten, but about one magnetic run in fifty ended in another state."}, "notes": ["A learned potential took the relaxation's first steps, and DFT finished it. No distortion of lower symmetry was looked for, except any that an order of spins or orbitals brings, so the crystal may be unstable against one.", "The hull is built from a list of measured and predicted phases of these elements, in the same method. Most of those were relaxed by a learned potential and then loosely by DFT, which in a few left the potential's cell as it was.", "In our tests the cohesive energies of 22 transition metals missed by 0.4 eV per atom on average, and a compound carries its elements' errors in proportion.", "The states at the Fermi level are averaged over about 0.1 eV.", "A label such as Sc1 counts that element's sites, in the structure's order.", "The formation energy is relative to hcp Sc (ferromagnetic in r²SCAN, unlike the real metal; the moments lower that metal by about 40 meV per Sc atom), graphite and orthorhombic S₈."], "caution": "Some of these results are doubtful; see the notes after them.", "values": {"formation_energy_eV_per_atom": -0.975, "energy_above_hull_meV_per_atom": 65, "cohesive_energy_eV_per_atom": 5.42, "band_gap_eV": 0.0, "states_at_fermi_level_per_eV_per_atom": 0.59, "unenhanced_sommerfeld_coefficient_mJ_per_K2_per_mol_of_atoms": 1.38, "density_g_per_cm3": 3.17, "volume_Å3_per_atom": 19.56, "magnetic_order": "antiferromagnetic", "kind_of_order_is_decided_in_this_method": true, "net_moment_μB_per_formula_unit": 0.0, "dimensions_of_bonding": 3, "is_polar": false, "nearest_neighbours_Å": {"Sc–C": 2.28, "Sc–S": 2.51}, "neighbours": {"Sc1": "1 C at 2.28 Å, 2 S at 2.51 Å and 10 Sc at 3.19 to 3.66 Å", "Sc2": "2 C at 2.32 Å, 1 S at 2.54 Å and 8 Sc at 3.11 to 3.53 Å", "C": "6 Sc (2 at 2.28 and 4 at 2.32 Å) [CSc₆ octahedron, angles 84 to 96°]", "S": "6 Sc (4 at 2.51 and 2 at 2.54 Å) [SSc₆ octahedron, angles 82 to 98°]"}, "lowest_mixture_of_other_formulas": [{"formula": "Sc6C3S2", "space_group": "C2/m", "share_of_atoms": 0.458, "formation_energy_eV_per_atom": -1.3, "structure_is_from": "Alexandria"}, {"formula": "Sc", "share_of_atoms": 0.292}, {"formula": "Sc3CS2", "space_group": "C2/m", "share_of_atoms": 0.25, "formation_energy_eV_per_atom": -1.777, "structure_is_by_analogy": true}], "energy_above_that_mixture_meV_per_atom": 65}, "structure": {"cell": {"a": 12.629, "b": 3.44, "c": 6.09, "beta": 117.47}, "sites": [["Sc", "4i", 0.1216, 0, 0.8169], ["Sc", "4i", 0.3846, 0, 0.7482], ["C", "2a", 0, 0, 0], ["S", "2d", 0, 0.5, 0.5]], "relaxed_in": "r²SCAN", "before_relaxation": {"source": "a calculated one from the Alexandria database", "space_group": "C2/m", "cell": {"a": 12.523, "b": 3.438, "c": 6.135, "beta": 116.38}, "sites": [["Sc", "4i", 0.1214, 0, 0.8129], ["Sc", "4i", 0.3854, 0, 0.756], ["C", "2a", 0, 0, 0], ["S", "2d", 0, 0.5, 0.5]]}}, "notes_on_the_results": {"notes": ["Through its 1 C and 2 S, Sc1 shares edges with 3 Sc, and corners with 9 Sc (Sc–C/S–Sc 86 to 180°). Through its 2 C and 1 S, Sc2 shares edges with 3 Sc, and corners with 9 Sc (Sc–C/S–Sc 88 to 180°).", "Another structure of this formula, one from Alexandria in space group Imma, lies 14 meV per atom below the crystal. That structure has a formation energy of −0.990 eV per atom and 19.4 Å³ per atom, and is listed with 12 atoms in its primitive cell. On its own mesh of k-points, that structure's gap is zero in r²SCAN.", "Only some starts reach its moments, and DFT often gives such a metal moments that the real one lacks, so this one's may not be real."]}, "run_times": {"relaxation_and_ground_state": ["The learned potential PET-MAD, first guess at the structure, which DFT may not use (6 atoms): 10 s on 4 vCPUs (AMD EPYC).", "r²SCAN single point, 9 runs (6 atoms): from 12 s (288 k-points, light settings) to 42 s (288 k-points, spin-polarised, light settings) on 4 vCPUs (Intel Xeon), summing to 4.0 min.", "r²SCAN single point, 4 runs (spin-polarised): from 12 s (6 atoms, 864 k-points) to 17 s (12 atoms, 180 k-points, light settings) on 16 vCPUs, summing to 58 s.", "r²SCAN relaxation, 3 runs (6 atoms): from 6 s (384 k-points, 5 steps) to 24 s (324 k-points, spin-polarised, 5 steps) on 16 vCPUs, summing to 52 s.", "r²SCAN single point with band energies (6 atoms, 784 k-points, bands at 483 k-points, spin-polarised): 23 s on 16 vCPUs (AMD EPYC).", "Together these used 52 vCPU-minutes."]}}